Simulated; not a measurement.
{"formula": "PbTe", "space_group": "Cm", "property": "electric field gradients and quadrupole couplings", "method": {"name": "r²SCAN+rVV10", "program": "dft", "known_error": "In our tests on 74 crystals, 83 quadrupole couplings of various elements lay typically 10% from the measured ones, and within 25% four times in five, though small ones can be far off."}, "notes": ["The gradients are for atoms at rest. Vzz is the tensor's principal value of largest size. A site's number counts its element's sites in the structure's order.", "Spin–orbit coupling is left out, which can move the gradients at and beside Pb and Te. In our tests it moved some heavy elements' by next to nothing, and Bi's in Bi₂Se₃ by over half.", "We haven't compared a gradient at Pb1, Pb2 and Pb3 with measurement, so the known error doesn't cover it.", "The remaining notes are on the crystal's structure and ground state.", "The ground state's two gaps alone don't show whether spin–orbit coupling has inverted the bands.", "Without spin–orbit coupling, the gap in r²SCAN+rVV10 of a compound of Pb, Bi or Po can be far wider than the real one, as it is in PbTe and Bi₂Te₃.", "With spin–orbit coupling a gap in r²SCAN+rVV10 is usually too narrow, unless the bands are inverted, so it needn't be nearer the real one than the gap without."], "caution": "Some of these results are doubtful; see the notes after them.", "values": {"sites": {"Pb1": {"Vzz_1e21_V_per_m2": -12.9, "asymmetry": 0.12, "Vzz_axis": "at 31° to its shortest bond (to Te)"}, "Pb2": {"Vzz_1e21_V_per_m2": -14.0, "asymmetry": 0.25, "Vzz_axis": "at 18° to its shortest bond (to Te)"}, "Pb3": {"Vzz_1e21_V_per_m2": -7.15, "asymmetry": 0.92, "Vzz_axis": "at 19° to its shortest bond (to Te)"}, "Te1": {"Vzz_1e21_V_per_m2": 4.68, "asymmetry": 0.32}, "Te2": {"Vzz_1e21_V_per_m2": -3.7, "asymmetry": 0.55}, "Te3": {"Vzz_1e21_V_per_m2": -1.49, "asymmetry": 0.5}}}, "structure": {"cell": {"a": 12.404, "b": 4.483, "c": 8.484, "beta": 116.44}, "sites": [["Pb", "2a", 0, 0, 0], ["Pb", "2a", 0.147, 0, 0.6506], ["Pb", "2a", 0.329, 0, 0.2891], ["Te", "2a", 0.4088, 0, 0.7229], ["Te", "2a", 0.5953, 0, 0.3709], ["Te", "2a", 0.7612, 0, 0.0103]], "relaxed_in": "r²SCAN+rVV10", "starting_structure": "a calculated one from the Alexandria database"}, "ground_state": {"method": "r²SCAN+rVV10", "program": "dft", "energy_above_hull_meV_per_atom": 85, "magnetic_order": "none"}, "notes_on_the_results": {"notes": ["By Löwdin's projections, Pb1's p orbital along the axis of Vzz holds 0.67 electrons, and the two across it 0.60 each on average; Pb2's p orbital along the axis of Vzz holds 0.65 electrons, and the two across it 0.60 each on average; Pb3's p orbital along the axis of Vzz holds 0.64 electrons, and the two across it 0.60 each on average. These counts move charge from anions to cations, so they compare only between sites with like neighbours, and to about 0.03 electron. In our tests an imbalance of under 0.2 electron followed the gradient poorly.", "Where the asymmetry is near 1, Vzz's sign and axis say little.", "The remaining notes are on the crystal's structure and ground state.", "The crystal lies 85 meV per atom above another structure of this formula, a measured one (COD 9011358) in space group Fm-3m."]}, "run_times": {"this_property": ["r²SCAN+rVV10 single point with electric field gradients (6 atoms, 200 k-points): 20 s on 4 vCPUs (AMD EPYC).", "r²SCAN+rVV10 single point (6 atoms, 200 k-points): 27 s on 4 vCPUs (AMD EPYC).", "Together these used 3.1 vCPU-minutes."]}}